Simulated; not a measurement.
{"formula": "Ba6IrP2I3", "space_group": "C2/m", "property": "electric field gradients and quadrupole couplings", "method": {"name": "r²SCAN+rVV10", "program": "dft", "known_error": "These runs use's own PAW data, which differ from the ground state's."}, "notes": ["The gradients are for atoms at rest. Vzz is the tensor's principal value of largest size. A coupling is the size of eQVzz/h, for the isotope's tabulated quadrupole moment Q (Stone, IAEA, INDC(NDS)-0833, 2021). A site's number counts its element's sites in the structure's order.", "Spin–orbit coupling is left out, which can move the gradients at and beside Ir and I. In our tests it moved some heavy elements' by next to nothing, and Bi's in Bi₂Se₃ by over half.", "The remaining notes are on the crystal's structure and ground state.", "In our tests on compounds of Rh, Ir, Pd, Pt or Au with oxygen or a halogen, the gap in r²SCAN+rVV10 was typically 30 to 50% narrower than HSE06's, which may itself be too wide."], "caution": "Some of these results are doubtful; see the notes after them.", "structure": {"cell": {"a": 8.048, "b": 13.938, "c": 8.687, "beta": 107.99}, "sites": [["Ba", "4i", 0.2574, 0, 0.8022], ["Ba", "8j", 0.2274, 0.1617, 0.197], ["Ir", "2a", 0, 0, 0], ["P", "4g", 0, 0.3335, 0], ["I", "2d", 0, 0.5, 0.5], ["I", "4h", 0, 0.1691, 0.5]], "relaxed_in": "r²SCAN+rVV10", "starting_structure": "a calculated one from the Alexandria database"}, "values": {"sites": {"Ba1": {"Vzz_1e21_V_per_m2": 7.15, "asymmetry": 0.39, "isotope": "137Ba", "quadrupole_coupling_size_MHz": 40.8, "highest_NQR_line_MHz": 20.9}, "Ba2": {"Vzz_1e21_V_per_m2": 7.15, "asymmetry": 0.37, "isotope": "137Ba", "quadrupole_coupling_size_MHz": 40.8, "highest_NQR_line_MHz": 20.9}, "Ir": {"Vzz_1e21_V_per_m2": -0.85, "asymmetry": 0.06, "Vzz_axis": "at 56° to its shortest bond (to Ba)", "isotope": "191Ir", "quadrupole_coupling_size_MHz": 16.8, "highest_NQR_line_MHz": 8.4}, "P": {"Vzz_1e21_V_per_m2": 1.58, "asymmetry": 0.01}, "I1": {"Vzz_1e21_V_per_m2": 3.03, "asymmetry": 0.86, "isotope": "127I", "quadrupole_coupling_size_MHz": 50.4, "highest_NQR_line_MHz": 13.6}, "I2": {"Vzz_1e21_V_per_m2": 3.04, "asymmetry": 0.44, "isotope": "127I", "quadrupole_coupling_size_MHz": 50.5, "highest_NQR_line_MHz": 14.6}}}, "ground_state": {"method": "r²SCAN+rVV10", "program": "dft", "energy_above_hull_meV_per_atom": 0, "magnetic_order": "none"}, "notes_on_the_results": {"notes": ["By Löwdin's projections in the DFT code, Ir's d orbitals hold 8.45 electrons, and dxy + dx²−y² − (dxz + dyz)/2 − dz² is −0.01, with z along the axis of Vzz. These counts move charge from anions to cations, so they compare only between sites with like neighbours, and to about 0.03 electron. A positive imbalance makes Vzz more positive, but uneven p orbitals, which aren't counted, often outweigh it.", "The gradient at Ir is less sure than the known error says.", "Where the asymmetry is near 1, Vzz's sign and axis say little."]}, "run_times": {"this_property": ["r²SCAN+rVV10 single point with electric field gradients (12 atoms, 100 k-points): 52 s on 4 vCPUs (Intel Xeon).", "r²SCAN+rVV10 single point (12 atoms, 100 k-points): 9 s on 16 vCPUs (AMD EPYC).", "Together these used 5.9 vCPU-minutes."]}}